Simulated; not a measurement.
{"formula": "YTe2", "space_group": "C2/m", "property": "optical response and colour of a metal", "method": {"name": "r²SCAN+rVV10", "program": "dft", "known_error": "In our tests on 21 metals, its reflectance near 633 nm missed the measured one by 4 percentage points in the median, but by 19 to 28 in copper, TiN and AuAl₂, and in an earlier test by 38 in VN."}, "notes": ["The spectrum is that of independent particles, without local fields or spin–orbit coupling. The free electrons' damping isn't calculated, but taken as 0.1 eV. The transitions between bands are smeared by 0.1 eV, and their lifetimes, which would smooth peaks and dips, are left out.", "A reflectance is a flat surface's at normal incidence, and the colour is that of its mirror reflection in daylight. They and ε are means over polarisations. The film is free-standing and has that mean ε, and the sunlight is AM1.5G. The sphere is far smaller than the wavelength, and a value for a range is a mean over photon energy."], "caution": "Some of these results are doubtful; see the notes after them.", "structure": {"cell": {"a": 11.001, "b": 4.125, "c": 9.121, "beta": 120.07}, "sites": [["Y", "4i", 0.1658, 0, 0.1938], ["Te", "4i", 0.1375, 0, 0.5287], ["Te", "4i", 0.4144, 0, 0.113]], "relaxed_in": "r²SCAN+rVV10", "starting_structure": "a calculated one from the Alexandria database"}, "values": {"unscreened_plasma_energy_of_free_electrons_eV": null, "polarisation_of_plasmon_and_onset": "none, as they are those of the mean ε", "lowest_plasmon_eV": null, "interband_onset_eV": null, "reflectance_percent": {"450 nm": 37, "550 nm": 37, "633 nm": 37, "650 nm": 37}, "permittivity_at_633_nm": {"ε1": 13, "ε2": 9.3}, "interband_ε2": {"0.5 eV": 6.1, "0.75 eV": 5.1, "1 eV": 5.1, "1.25 eV": 5.3, "1.5 eV": 5.9, "2 eV": 9.3, "3 eV": 11, "5 eV": 10}, "colour_CIELAB": {"L*": 67, "a*": 1, "b*": 0, "C*": 1}, "sunlight_absorbed_by_an_opaque_piece_percent": 64, "daylight_through_a_10_nm_film_percent": 39, "width_of_hyperbolic_range_eV": 0.0, "absorption_of_a_small_sphere_in_water_um2_per_um3": {"400 to 700 nm": 7.3, "700 to 1350 nm": 2.7}, "mean_interband_ε2_from_800_to_2500_nm": 5.4}, "ground_state": {"method": "r²SCAN+rVV10", "program": "dft", "energy_above_hull_meV_per_atom": 47, "magnetic_order": "none"}, "notes_on_the_results": {"notes": ["In this method it is a semimetal, whose few free carriers depend on how the Fermi level is smeared. Their plasma energy comes out about 0.9 eV (1.1 at 8° from a, 1.1 along b and 0.5 nearly perpendicular to the ab plane), which is too rough to count as a value, and the plasmon gets none either.", "Up to 8 eV, the mean ε₂ of the transitions between bands has a local peak of 13 at 4.5 eV. It is already over 1 at 0.3 eV, the lowest energy that is looked at, so no onset is given.", "At 633 nm, by axis, ε is 10 + 8.1i at 10° from c, 11 + 4.1i along b and 17 + 16i at 20° from a. Depending on the polarisation, the reflectance runs from 31 to 47%, a contrast of 16 points.", "The absorption of a small sphere of it in water has no strong, clear peak between 0.5 and 5 eV, but rises to 46 μm² per μm³ by 5 eV. The sphere's plasmon needs ε₁ near −3.5 and a small ε₂.", "From 3.86 eV to 5.45 eV, ε₁ is negative for one polarisation and positive for another, and that is the widest of several such stretches. But to count as hyperbolic it has to be larger in size than ε₂ in both, and no such range is 0.05 eV wide. Within that stretch it comes nearest at 4.71 eV, where ε is −4.5 + 13i along a and 3.8 + 11i along b.", "The remaining notes are on the crystal's structure and ground state.", "Another structure of this formula, one from Alexandria in space group Immm, lies 26 meV per atom below the crystal.", "The ground state's bands, in r²SCAN+rVV10, touch or overlap only slightly, and that functional can close a real gap."]}, "run_times": {"this_property": ["r²SCAN+rVV10 single point with independent-particle optics (6 atoms, 384 k-points, 96-point k-mesh for the optics, 103 bands, k·p interpolation between the k-points): 15 s on 16 vCPUs (Intel Xeon)."]}}